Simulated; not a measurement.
{"formula": "Zr8Si", "space_group": "I4/mmm", "property": "surface energy and work function", "of": {"face": "(1 0 1)", "terminations": ["3 Zr, with 3 Zr at 1.27 Å beneath it as cut", "Zr2Si, with 3 Zr at 1.32 Å beneath it as cut"]}, "method": {"name": "r²SCAN on a slab", "program": "dft", "known_error": "In our r²SCAN tests, work functions were 0.2 eV too low on average and up to 0.7 (37 faces of 16 crystals), and five elements' mean surface energies within 21% of measurement; compounds' are untested."}, "notes": ["The surface stress is rough: in our test on one face of a metal, it went from 0.8 to 1.9 N/m with the mesh and the thickness.", "The cut breaks 31.9 Zr–Zr (3.08 to 3.29 Å) and 10.0 Zr–Si (3.02 to 3.14 Å) bonds per nm², for the two new faces together.", "The slab's two sides differ, so its energy and stress are their means, and any pair of numbers is in the order of the terminations.", "The slab is bare and stoichiometric. A learned potential (PET-OMat) chose its cut and starting positions, from which r²SCAN relaxed it, with its middle held. A reconstruction may have been missed, and no other thickness was tried."], "structure": {"cell": {"a": 9.577, "c": 4.268}, "sites": [["Zr", "8h", 0.3422, 0.3422, 0], ["Zr", "8i", 0.3279, 0, 0], ["Si", "2a", 0, 0, 0]], "relaxed_in": "r²SCAN", "starting_structure": "a calculated one from the Alexandria database", "slab": {"atoms": 27, "thickness_A": 11.7, "surface_cell": {"a": 7.1, "b": 7.1, "gamma": 84.8}}}, "values": {"mean_surface_energy_J_per_m2": 1.77, "work_function_eV": [3.47, 3.61], "mean_tensile_surface_stress_averaged_over_directions_N_per_m": 1.7, "outer_atoms_move_out_from_slab_middle_A": [{"Zr": -0.18}, {"Zr": -0.12, "Si": -0.32}]}, "ground_state": {"method": "r²SCAN", "program": "dft", "energy_above_hull_meV_per_atom": 140, "magnetic_order": "none"}, "notes_on_the_results": {"notes": ["Another cut of this face gives 1.8 J/m², as the mean of its two sides.", "Another cut of this face gives 1.8 J/m²."]}, "run_times": {"this_property": ["The learned potential PET-OMat, first guess at the structure, which DFT may not use (9 atoms): 7 s on 4 vCPUs (AMD EPYC).", "The learned potential PET-OMat, screening and relaxations of candidate slabs, 3 runs (at most 112 atoms): from 37 s (1 face) to 4.6 min (12 faces) on 16 vCPUs (AMD EPYC), summing to 6.0 min.", "r²SCAN relaxation in a fixed cell, 2 runs (18 atoms, 81 k-points, cell with vacuum): 1.8 min (5 steps) and 3.3 min (6 steps) on 4 vCPUs (Intel Xeon 6975P-C).", "r²SCAN relaxation in a fixed cell, 4 runs (cell with vacuum): from 44 s (27 atoms, 36 k-points, 8 steps) to 4.4 min (54 atoms, 16 k-points, 6 steps) on 16 vCPUs (Intel Xeon), summing to 9.0 min.", "r²SCAN single point, 5 runs: from 72 s (9 atoms, 1,040 k-points) to 2.9 min (18 atoms, 104 k-points, cell with vacuum) on 4 vCPUs, summing to 9.4 min.", "r²SCAN single point, 5 runs: from 50 s (27 atoms, 78 k-points, cell with vacuum) to 2.6 min (54 atoms, 36 k-points, cell with vacuum) on 16 vCPUs (Intel Xeon), summing to 7.1 min.", "Together these used 6.9 vCPU-hours.", "These runs were for 6 cuts of its faces together."]}}